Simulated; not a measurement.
{"formula": "Ba4Ag2N", "space_group": "P2_1/m", "property": "plasma frequency and Fermi velocity", "method": {"name": "r²SCAN", "program": "The DFT code and BoltzTraP2 26.3.1", "known_error": "In our tests on 28 metals, its plasma frequencies missed the measured ones by 13% in the median and were mostly too high, most of all in the magnets Fe and FeSn, at 1.7 and 2.6 times the measured."}, "notes": ["BoltzTraP2 interpolated the bands from 288 irreducible k-points. The sums over the Fermi surface are at 300 K, without spin–orbit coupling. The plasma frequency is Drude's, unscreened. All electrons are taken to have one mean free path λ, which isn't calculated. Correlations that make electrons heavier are left out.", "These are the figures of the magnetic order that is given, and can change much with that order."], "caution": "The crystal's structure or ground state is in some doubt; see the notes after the results.", "values": {"plasma_frequency_eV": 1.77, "rms_fermi_velocity_1e5_m_per_s": 2.93, "resistivity_times_mean_free_path_1e-16_ohm_m2": 48.3, "lowest_plasma_frequency_eV": 1.24, "highest_plasma_frequency_eV": 2.23, "resistivity_times_mean_free_path_along_best_axis_1e-16_ohm_m2": 28.6, "resistivity_times_mean_free_path_along_worst_axis_1e-16_ohm_m2": 100, "spin_polarisation_of_current_percent": -28}, "structure": {"cell": {"a": 7.866, "b": 7.935, "c": 9.445, "beta": 107.34}, "sites": [["Ba", "2e", 0.0727, 0.25, 0.3653], ["Ba", "2e", 0.0906, 0.25, 0.9274], ["Ba", "4f", 0.4717, 0.0124, 0.25], ["Ag", "2e", 0.7173, 0.25, 0.0547], ["Ag", "2e", 0.7518, 0.25, 0.5615], ["N", "2e", 0.2614, 0.25, 0.1949]], "relaxed_in": "r²SCAN", "starting_structure": "a calculated one from the Alexandria database"}, "ground_state": {"method": "r²SCAN", "program": "dft", "energy_above_hull_meV_per_atom": 69, "magnetic_order": "ferromagnetic", "kind_of_order_is_decided_in_this_method": false}, "notes_on_the_results": {"notes": ["The plasma frequency is 2.23 eV along b, 1.70 at 3° from c and 1.24 at 3° from the normal to the bc plane, with a root mean square of 1.77.", "The resistivity times λ is 28.6 × 10⁻¹⁶ Ω m² along b, 58.3 at 2° from c and 100 at 2° from the normal to the bc plane, with a harmonic mean of 48.3.", "The mean plasma frequency is 1.06 eV for the majority spin and 1.42 eV for the minority spin, which add in squares. In these sums the two spins have 0.23 and 0.34 states per eV and atom, with root-mean-square velocities of 2.77 and 3.03 × 10⁵ m/s. With one relaxation time, the current's spin polarisation is 28%, in favour of the minority spin.", "The remaining notes are on the crystal's structure and ground state.", "The magnetic order is undecided, since no order with opposed spins was tried. DFT often gives a metal weak moments that the real one lacks, so this one's may not be real."]}, "run_times": {"this_property": ["r²SCAN single point with band energies, 5 runs (14 atoms, 160 k-points, spin-polarised): from 66 s to 2.5 min (both of those: bands at 320 k-points) on 16 vCPUs, summing to 9.9 min.", "BoltzTraP2, band interpolation and Boltzmann transport, 3 runs (14 atoms): from 4 s (13 bands, 48 irreducible k-points) to 4 s (14 bands, 288 irreducible k-points) on 4 vCPUs (AMD EPYC), summing to 12 s.", "Together these used 2.7 vCPU-hours."]}}